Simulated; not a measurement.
{"formula": "CaNb2O6", "space_group": "Pbcn", "property": "phonon spectrum", "method": {"name": "harmonic phonons by finite displacements in r²SCAN", "program": "The DFT code for the forces and phonopy 4.13 for the interpolation, with our own scripts for the force constants and sums", "known_error": "In our tests of r²SCAN on insulators without moments, the highest optical frequency at Γ, without any longitudinal shift, was typically 1.3% from the measured one (91 crystals) and the entropy at 298 K 1.2% (62), with nine in ten within about 6 and 4%, but one soft polar mode was 30% too low."}, "notes": ["The force constants are from frozen waves at 12 distinct wavevectors, on a superlattice that is at least 11 Å across.", "The LO–TO splitting is from Born charges and ε∞ found by perturbation theory with r²SCAN.", "The sums over the modes are given whether or not the crystal survives to each temperature, and leave out anharmonicity and thermal expansion.", "An instability between the calculated wavevectors could be missed, as could a weak one to a uniform strain.", "The Debye temperature is that of a Debye spectrum with the same mean frequency, and can lie far from the usual one, which rests on the sound waves.", "The dispersion's lines are in the reciprocal axes of the conventional cell, and run from Γ up to the wave that doubles the primitive cell. A point with * is interpolated, which is least sure for the lowest branches, and can make a real mode imaginary. At ζ = 0 the longitudinal modes have their shift for that direction. Only the lowest and the highest modes are listed, and … stands for the rest.", "Wavevectors q are in the reciprocal axes of the conventional cell.", "The remaining notes are on the crystal's structure and ground state.", "In a wide-gap oxide of Ti, V, Nb, Ta, Mo or W, the gap in r²SCAN is typically 0 to 15% below the measured edge of absorption, by our tests."], "values": {"has_imaginary_modes": false, "highest_frequency_cm-1": 907, "optical_frequencies_at_gamma_cm-1": [59, 61, 84, 101, 108, 117, 126, 129, 130, 133, 138, 144, 153, 157, 158, 163, 167, 175, 181, 185, 185, 195, 195, 196, 204, 204, 206, 214, 216, 218, 221, 224, 232, 234, 235, 239, 243, 244, 247, 251, 255, 256, 261, 265, 266, 277, 282, 282, 287, 289, 291, 291, 309, 312, 312, 323, 336, 344, 350, 351, 354, 365, 373, 377, 381, 385, 386, 422, 429, 430, 430, 440, 447, 448, 457, 477, 481, 489, 489, 490, 494, 530, 532, 577, 594, 596, 616, 619, 633, 648, 662, 701, 705, 736, 739, 740, 834, 843, 844, 846, 853, 866, 895, 904, 907], "frequencies_at_zone_boundary_cm-1": {"q = (1/2, 0, 0)": [35, 35, 41, 41, 71, 71, 103, 103, 111, 111, 136, 136, 142, 142, 147, 147, 156, 156, 170, 170, 178, 178, 191, 191, 193, 193, 202, 202, 202, 202, 220, 220, 225, 225, 228, 228, 235, 235, 242, 242, 247, 247, 252, 252, 266, 266, 271, 271, 272, 272, 277, 277, 290, 290, 312, 312, 321, 321, 332, 332, 339, 339, 365, 365, 366, 366, 381, 381, 386, 386, 424, 424, 431, 431, 448, 448, 452, 452, 485, 485, 492, 492, 492, 492, 531, 531, 595, 595, 618, 618, 623, 623, 657, 657, 703, 703, 737, 737, 837, 837, 844, 844, 851, 851, 896, 896, 906, 906], "q = (1/2, 1/2, 0)": [75, 75, 91, 91, 97, 97, 102, 102, 113, 113, 124, 124, 144, 144, 156, 156, 171, 171, 174, 174, 175, 175, 197, 197, 199, 199, 200, 200, 208, 208, 215, 215, 223, 223, 227, 227, 238, 238, 240, 240, 251, 251, 255, 255, 261, 261, 263, 263, 276, 276, 292, 292, 296, 296, 324, 324, 325, 325, 328, 328, 351, 351, 351, 351, 372, 372, 381, 381, 395, 395, 406, 406, 430, 430, 431, 431, 459, 459, 480, 480, 497, 497, 506, 506, 541, 541, 562, 562, 626, 626, 656, 656, 662, 662, 668, 668, 751, 751, 778, 778, 840, 840, 883, 883, 884, 884, 898, 898], "q = (0, 1/2, 0)": [75, 75, 88, 88, 94, 94, 106, 106, 108, 108, 131, 131, 142, 142, 162, 162, 163, 163, 176, 176, 180, 180, 185, 185, 196, 196, 208, 208, 208, 208, 214, 214, 225, 225, 228, 228, 236, 236, 241, 241, 252, 252, 255, 255, 256, 256, 270, 270, 275, 275, 287, 287, 303, 303, 320, 320, 324, 324, 329, 329, 349, 349, 353, 353, 372, 372, 381, 381, 395, 395, 406, 406, 431, 431, 431, 431, 457, 457, 482, 482, 498, 498, 506, 506, 541, 541, 563, 563, 625, 625, 656, 656, 665, 665, 666, 666, 751, 751, 778, 778, 840, 840, 883, 883, 884, 884, 898, 898], "q = (0, 0, 1/2)": [93, 93, 95, 95, 102, 102, 106, 106, 125, 125, 135, 135, 139, 139, 156, 156, 162, 162, 177, 177, 179, 179, 188, 188, 189, 189, 200, 200, 212, 212, 212, 212, 219, 219, 232, 232, 234, 234, 243, 243, 246, 246, 250, 250, 258, 258, 280, 280, 283, 283, 290, 290, 303, 303, 313, 313, 317, 317, 318, 318, 340, 340, 350, 350, 372, 372, 379, 379, 400, 400, 414, 414, 416, 416, 420, 420, 468, 468, 478, 478, 488, 488, 500, 500, 559, 559, 578, 578, 618, 618, 635, 635, 701, 701, 722, 722, 756, 756, 769, 769, 849, 849, 865, 865, 869, 869, 881, 881], "q = (1/2, 0, 1/2)": [97, 97, 97, 97, 102, 102, 102, 102, 125, 125, 125, 125, 151, 151, 151, 151, 170, 170, 170, 170, 185, 185, 185, 185, 195, 195, 195, 195, 211, 211, 211, 211, 223, 223, 223, 223, 239, 239, 239, 239, 250, 250, 250, 250, 268, 268, 268, 268, 291, 291, 291, 291, 303, 303, 303, 303, 321, 321, 321, 321, 344, 344, 344, 344, 376, 376, 376, 376, 407, 407, 407, 407, 418, 418, 418, 418, 472, 472, 472, 472, 496, 496, 496, 496, 567, 567, 567, 567, 628, 628, 628, 628, 710, 710, 710, 710, 764, 764, 764, 764, 854, 854, 854, 854, 877, 877, 877, 877], "q = (1/2, 1/2, 1/2)": [109, 109, 109, 109, 124, 124, 124, 124, 130, 130, 130, 130, 143, 143, 143, 143, 167, 167, 167, 167, 178, 178, 178, 178, 202, 202, 202, 202, 210, 210, 210, 210, 222, 222, 222, 222, 243, 243, 243, 243, 253, 253, 253, 253, 272, 272, 272, 272, 289, 289, 289, 289, 305, 305, 305, 305, 325, 325, 325, 325, 363, 363, 363, 363, 370, 370, 370, 370, 416, 416, 416, 416, 420, 420, 420, 420, 466, 466, 466, 466, 473, 473, 473, 473, 582, 582, 582, 582, 605, 605, 605, 605, 718, 718, 718, 718, 743, 743, 743, 743, 856, 856, 856, 856, 879, 879, 879, 879], "q = (0, 1/2, 1/2)": [112, 112, 112, 112, 118, 118, 118, 118, 134, 134, 134, 134, 145, 145, 145, 145, 161, 161, 161, 161, 182, 182, 182, 182, 201, 201, 201, 201, 211, 211, 211, 211, 222, 222, 222, 222, 241, 241, 241, 241, 256, 256, 256, 256, 270, 270, 270, 270, 289, 289, 289, 289, 306, 306, 306, 306, 324, 324, 324, 324, 362, 362, 362, 362, 370, 370, 370, 370, 417, 417, 417, 417, 419, 419, 419, 419, 466, 466, 466, 466, 473, 473, 473, 473, 583, 583, 583, 583, 604, 604, 604, 604, 719, 719, 719, 719, 743, 743, 743, 743, 856, 856, 856, 856, 879, 879, 879, 879]}, "dispersion_cm-1": {"(ζ, 0, 0)": {"ζ = 0": [0, 0, 0, 59, 61, 84, 101, 111, 117, 126, 129, 133, 138, 144, 149, 153, 157, "…", 853, 895, 898, 904, 907], "ζ = 1/4*": [17, 21, 36, 50, 56, 92, 95, 110, 113, 117, 134, 134, 138, 145, 149, "…", 853, 895, 897, 905, 907], "ζ = 1/2": [35, 35, 41, 41, 71, 71, 103, 103, 111, 111, 136, 136, 142, 142, 147, 147, 156, 156, 170, 170, 178, 178, 191, 191, 193, 193, 202, 202, 202, 202, "…", 837, 837, 844, 844, 851, 851, 896, 896, 906, 906]}, "(0, ζ, 0)": {"ζ = 0": [0, 0, 0, 59, 61, 84, 101, 108, 117, 126, 129, 130, 133, 139, 144, 153, 158, "…", 866, 895, 902, 904, 907], "ζ = 1/4*": [40, 48, 58, 67, 83, 85, 105, 109, 118, 122, 134, 134, 140, 143, 147, "…", 877, 886, 894, 902, 903], "ζ = 1/2": [75, 75, 88, 88, 94, 94, 106, 106, 109, 109, 131, 131, 142, 142, 162, 162, 163, 163, 176, 176, 180, 180, 185, 185, 196, 196, 208, 208, 208, 208, "…", 778, 778, 840, 840, 883, 883, 884, 884, 898, 898]}, "(0, 0, ζ)": {"ζ = 0": [0, 0, 0, 59, 61, 84, 101, 108, 117, 126, 129, 130, 133, 138, 144, 155, 157, "…", 853, 866, 904, 906, 907], "ζ = 1/4": [55, 61, 80, 83, 84, 102, 103, 122, 124, 127, 133, 134, 144, 147, 149, "…", 860, 861, 886, 891, 902], "ζ = 1/2": [93, 93, 95, 95, 102, 102, 106, 106, 125, 125, 135, 135, 139, 139, 156, 156, 162, 162, 177, 177, 179, 179, 188, 188, 189, 189, 200, 200, 212, 212, "…", 769, 769, 849, 849, 865, 865, 869, 869, 881, 881]}}, "density_of_states": {"bin_width_cm-1": 50, "percent_of_modes": [0, 4, 10, 11, 14, 11, 8, 7, 7, 7, 1, 4, 3, 2, 4, 2, 1, 6, 0]}, "mean_frequency_cm-1": 371, "mean_frequency_by_element_cm-1": {"Ca": 212, "Nb": 254, "O": 437}, "debye_temperature_of_the_mean_frequency_K": 713, "widest_gap_cm-1": 0, "zero_point_energy_meV_per_atom": 69.1, "vibrational_free_energy_meV_per_atom": {"50 K": 69, "100 K": 68, "200 K": 59, "298 K": 43, "600 K": -41, "1000 K": -207}, "vibrational_entropy_J_per_K_mol_atoms": {"50 K": 0.9, "100 K": 4.2, "200 K": 12.0, "298 K": 18.8, "600 K": 33.6, "1000 K": 45.7}, "isochoric_heat_capacity_J_per_K_mol_atoms": {"50 K": 2.4, "100 K": 7.7, "200 K": 15.0, "298 K": 18.8, "600 K": 22.9, "1000 K": 24.2}, "isochoric_specific_heat_at_298_K_J_per_g_K": 0.526, "mean_on_site_force_constant_N_per_m": {"Ca": 123, "Nb": 548, "O": 227}, "rms_displacement_along_one_axis_at_298_K_Å": {"Ca": 0.084, "Nb": 0.065, "O": 0.087}, "rms_displacement_along_one_axis_at_0_K_Å": {"Ca": 0.048, "Nb": 0.033, "O": 0.057}, "rms_displacement_by_axis_at_298_K_Å": {"Ca": {"a": 0.082, "b": 0.09, "c": 0.081}, "Nb": {"a": 0.065, "b": 0.069, "c": 0.061}, "O": {"a": 0.087, "b": 0.089, "c": 0.085}}}, "measured": ["The measured standard entropy is 18.59 J/(K·mol of atoms), at 298.15 K, from low-temperature heat capacities (Leitner et al., Journal of Thermal Analysis and Calorimetry, 2009).", "The measured highest Raman-active phonon that isn't an LO mode is 904 cm⁻¹, at room temperature, by Raman scattering, on a nanopowder (Mathai et al., Advances in Condensed Matter Physics, 2014).", "A measured entropy includes any share of the spins and of the conduction electrons, and what expansion adds, which a value at a fixed volume leaves out.", "A measured frequency includes anharmonicity, which a harmonic one leaves out, and a mode that the measurement doesn't see can lie higher.", "Measured: heat capacity 171.8 J/(mol K) (298.15 K).", "Measured: heat capacity 171.8 J/(mol K), or 19.09 J/(K·mol of atoms) (298.15 K).", "Measured: standard entropy 167.3 J/(mol K) (298.15 K, relaxation calorimetry).", "Measured: standard entropy 167.3 J/(mol K), or 18.59 J/(K·mol of atoms) (298.15 K, low-temperature heat capacity)."], "structure": {"cell": {"a": 15.001, "b": 5.783, "c": 5.218}, "sites": [["Ca", "4c", 0, 0.2224, 0.25], ["Nb", "8d", 0.1651, 0.3137, 0.7008], ["O", "8d", 0.0883, 0.0985, 0.5953], ["O", "8d", 0.0997, 0.4305, 0.9913], ["O", "8d", 0.243, 0.3599, 0.3766]], "relaxed_in": "r²SCAN", "starting_structure": "a measured one from the Crystallography Open Database"}, "ground_state": {"method": "r²SCAN", "program": "dft", "energy_above_hull_meV_per_atom": 0, "magnetic_order": "none"}, "notes_on_the_results": {"notes": ["The optical frequencies at Γ are without the shift of the longitudinal modes, which takes none above the highest.", "The zone's boundary is listed only where a wave doubles the cell. The softest mode there has 59% of its kinetic energy on Nb, 30% on O and 11% on Ca, and moves the atoms mostly along b.", "The spectrum has no gap wider than 6 cm⁻¹."]}, "run_times": {"this_property": ["r²SCAN single point (36 atoms, 32 k-points): 37 s on 4 vCPUs (AMD EPYC).", "r²SCAN single point, 182 runs: from 11 s (36 atoms, 32 k-points) to 96 s (144 atoms, 2×2×2 k-mesh) on 16 vCPUs, summing to 2.1 h.", "r²SCAN DFPT permittivity and Born charges with their ground state (36 atoms, 24 k-points, further k-points of its own for the field's response): 29 s on 16 vCPUs (AMD EPYC).", "phonopy, phonon spectrum and thermal properties from given force constants (36 atoms): 7 s on 4 vCPUs (AMD EPYC).", "phonopy, phonon density of states from given force constants (36 atoms): 4 s on 4 vCPUs (AMD EPYC).", "phonopy, phonon dispersion from given force constants (36 atoms): 3 s on 4 vCPUs (AMD EPYC).", "Together these used 34 vCPU-hours."]}}